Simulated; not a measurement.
{"formula": "PtTe", "space_group": "R-3m", "property": "sound speeds, the Debye temperature, and rough estimates of the thermal conductivity", "method": {"name": "Christoffel's equation for sound, starting from the crystal as relaxed in revPBE", "program": "dft", "run_in": "revPBE", "by_quantity": ["Debye temperature, longitudinal speed of sound, transverse speed of sound: revPBE, from the elastic constants"], "in_general": "The elastic constants, from strained cells in the ground state's own method, give the speeds and the Debye temperature. Cahill's model gives the conductivity of a glass, and Slack's formula a rough one for the crystal, with no scattering calculated and the anharmonicity guessed from Poisson's ratio. In our test on 51 measured crystals, with r²SCAN's elastic constants, Slack's was typically off by a factor of 2.6, either way. The ground state's own program gives the stresses. Our own scripts fit the elastic constants to them, and apply the published formulas.", "caveats": ["revPBE has no long-range dispersion forces, so any speed that rests on contacts between neutral layers, chains or molecules is unsure."]}, "notes": ["revPBE has no long-range dispersion forces, so any speed that rests on contacts between neutral layers, chains or molecules is unsure."], "caution": "Some of these results are doubtful; see the notes after them.", "values": {"longitudinal_sound_speed_of_a_polycrystal_in_km/s": 2.41, "shear_sound_speed_of_a_polycrystal_in_km/s": 1.3, "Debye_mean_of_the_sound_speeds_in_km/s": 1.38, "highest_sound_speed_in_any_direction_in_km/s": 3.15, "lowest_sound_speed_in_any_direction_in_km/s": 1.0, "acoustic_impedance_of_a_polycrystal_in_MRayl": 26.1, "Debye_temperature_from_the_elastic_constants_in_K": 141, "least_lattice_thermal_conductivity_at_300_K_by_Cahill's_model_in_W/(m_K)": 0.32, "lattice_thermal_conductivity_at_300_K_by_Slack's_formula_in_W/(m_K)": null}, "structure": {"cell": {"a": 4.037, "c": 21.03}, "sites": [["Pt", "6c", 0, 0, 0.1312], ["Te", "6c", 0, 0, 0.4059]], "relaxed_in": "revPBE", "starting_structure": "a measured one from the Crystallography Open Database"}, "notes_on_the_results": {"notes": ["Sound, from the elastic constants by the DFT code's revPBE: in a polycrystal 2.41 km/s lengthwise and 1.30 in shear, from a bulk modulus of 38.8 GPa, a shear modulus of 18.2 GPa and a density of 10.83 g/cm³. Its acoustic impedance is 26.1 MRayl.", "The three waves' speeds in km/s are 3.14, 1.64 and 1.00 along a; 1.72, 1.09 and 1.09 along c. Over all directions they range from 1.00 to 3.15.", "Debye temperature: 141 K, from a mean speed of 1.38 km/s, which is over the single crystal's directions and weights the slowest waves most.", "Cahill's model gives 0.32 W/(m K) at 300 K for the conductivity that its lattice would have as a glass, which is roughly the least that it could have.", "In revPBE it is a metal, whose electrons carry and scatter heat, so Slack's estimate is left out.", "A strain moves atoms by up to 0.07 Å, so a constant may depend on the strain's size."]}, "run_times": {"this_calculation": ["revPBE relaxation in a fixed cell for the elastic constants, 5 runs (4 atoms, 18×18×18 k-mesh): from 16 s (3 steps) to 90 s (5 steps) on 16 vCPUs (AMD EPYC), summing to 5.5 min.", "revPBE single point for the elastic constants (4 atoms, 18×18×18 k-mesh): 13 s on 4 vCPUs (AMD EPYC).", "Together these used 88 vCPU-minutes."]}}